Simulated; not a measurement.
{"formula": "V3Ge", "space_group": "Pm-3n", "property": "relaxed structure and ground state", "method": {"name": "B3LYP", "program": "dft", "in_general": "The crystal is relaxed with density functional theory in a plane-wave PAW code, using B3LYP, a hybrid functional that was fitted to molecules, with a fifth of exact exchange, with spin. DFT starts from a learned potential's guess (PET-MAD or PET-OMat) where that lies near the starting structure, and from the starting structure too where the guess goes far. A few collinear magnetic orders are tried wherever a moment survives, and the relaxation keeps the starting symmetry unless such an order lowers it. All this is at 0 K, for perfectly ordered crystals, without zero-point energy, spin–orbit coupling, a Hubbard U or long-range dispersion forces. Here r²SCAN relaxes each crystal first and searches its magnetic orders. B3LYP then relaxes it again on a coarser k-mesh, and its energy is corrected to the usual mesh by the change that r²SCAN shows between the two. In HSE06, where we tested it, that leaves an error of about 2 meV per atom in an insulator, and up to 20 in a metal. Where both functionals give a crystal no moments and a gap of over 0.15 eV, and r²SCAN shows that the coarser mesh displaces its structure, that is corrected in the same way.", "caveats": ["In a magnetic alloy or element, B3LYP has several states of the d orbitals, and one of lower symmetry may lie below this one. In our tests in HSE06 one did in four of eight such metals, by 0.04 to 0.21 eV per atom."]}, "notes": ["In a magnetic alloy or element, B3LYP has several states of the d orbitals, and one of lower symmetry may lie below this one. In our tests in HSE06 one did in four of eight such metals, by 0.04 to 0.21 eV per atom.", "B3LYP began from r²SCAN's result, and ran on a coarser k-mesh. Its energy is corrected to the usual mesh by the change that r²SCAN shows between the two, which in a metal leaves it uncertain by 5 to 20 meV per atom."], "values": {"volume_Å3_per_atom": 13.74, "density_g_per_cm3": 6.81, "band_gap_eV": 0.0, "magnetic_order": "ferrimagnetic", "net_spin_moment_μB_per_formula_unit": 1.19, "largest_atomic_spin_moment_μB": 1.37}, "structure": {"cell": {"a": 4.791}, "sites": [["V", "6c", 0.25, 0, 0.5], ["Ge", "2a", 0, 0, 0]], "relaxed_in": "B3LYP", "starting_structure": "a measured one from the Crystallography Open Database", "before_relaxation": {"space_group": "Pm-3n", "cell": {"a": 4.775}, "sites": [["V", "6c", 0.25, 0, 0.5], ["Ge", "2a", 0, 0, 0]]}}, "measured": ["Measured at an unlisted temperature: a = 4.775 Å (Soviet Physics - Solid State (New York) 20, 2090, 1978; COD 1538974). The relaxed volume is 1.0% larger."], "notes_on_the_results": {"notes": ["Relaxed V₃Ge: space group Pm-3n, 8 atoms in the primitive cell, 13.74 Å³ per atom, 6.81 g/cm³", "Neighbours: V has 10 V (2 at 2.40 and 8 at 2.93 Å) and 4 Ge at 2.68 Å. Ge has 12 V at 2.68 Å [icosahedron].", "Formation energy: −0.338 eV per atom, from bcc V (space group Im-3m) and Ge (space group Fd-3m).", "Magnetism: ferrimagnetic, with a net moment of 1.19 μB per formula unit (μ₀M = 0.251 T). Spins are opposed in all of the V–V pairs at 2.40 Å. The moments within atomic spheres, whose radii are about 0.4 of each atom's shortest bond and so grow with it, are V 1.37, 0.42 and −1.21 μB. r²SCAN puts a state with other moments lower, but this is the lowest that B3LYP reached. In r²SCAN itself, the best order with opposed spins lies 1.1 meV per V above parallel spins.", "r²SCAN had relaxed the crystal to 13.27 Å³ per atom.", "Band gap (B3LYP): none, so it is a metal."], "on_the_method": {"caveats": ["Its ground state is ferrimagnetic by opposed spins, unequal in size or number, on sites that are all alike in the starting structure."]}}, "run_times": {"this_calculation": ["r²SCAN single point, 15 runs: from 4 s (8 atoms, 108 k-points) to 53 s (8 atoms, 500 k-points, spin-polarised, light settings) on 4 vCPUs, summing to 4.4 min.", "r²SCAN single point, 5 runs (16 atoms, spin-polarised): from 5 s (250 k-points, light settings) to 50 s (432 k-points) on 16 vCPUs, summing to 1.7 min.", "r²SCAN relaxation (8 atoms, 500 k-points, spin-polarised, 4 steps): 4 s on 16 vCPUs (AMD EPYC).", "r²SCAN single point (16 atoms, 432 k-points, spin-polarised): 31 s on 16 vCPUs (AMD EPYC).", "B3LYP single point, 5 runs: from 32 s (8 atoms, 108 k-points) to 14 min (16 atoms, 54 k-points, spin-polarised) on 16 vCPUs, summing to 27 min.", "B3LYP relaxation, 2 runs (4 steps): 62 s (8 atoms, 108 k-points) and 21 min (16 atoms, 54 k-points, spin-polarised) on 16 vCPUs (Intel Xeon).", "Together these used 14 vCPU-hours."]}}